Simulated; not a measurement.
{"formula": "Cu3NbTe4", "space_group": "P-43m", "property": "point defect", "of": {"defect": "interstitial Cu"}, "method": {"name": "r²SCAN+rVV10 supercell at one k-point, searched from several starting structures in PBEsol, corrected for its size, and set against HSE06's band edges", "program": "VASP 6.6.1, with our DFT code for the band edges and the permittivity, and pydefect 0.10.1 for the correction", "known_error": "This sort of defect wasn't checked systematically, but donors' levels deeper than 0.1 eV were 0.4 eV from measured ones on average, and anion vacancies' 0.6 eV; formation energies were 0.5 eV off for Schottky and Frenkel pairs, nearly all in halides, and a like calculation of neutral oxygen vacancies was 0.8 eV off."}, "notes": ["Charges from +3 to −1 were calculated, in a supercell of 48 atoms whose images lie 10.2 Å apart. There, at one mean-value k-point, away from Γ, VASP relaxed nine defect structures with PBEsol, and then, with r²SCAN+rVV10, the best at each charge that the defect held. A relaxation stops, often at its first step in the second functional, once it is predicted to gain under 4 meV more in the first or 8 meV in the second, and that gain is counted. One that runs out of steps may have up to 50 meV left. The size correction (after Kumagai and Oba) uses a static permittivity of 9.8.", "Where Cu has a partly filled d or f shell, its levels are less sure, since r²SCAN misplaces such a shell.", "The remaining notes are on the crystal's structure and ground state.", "r²SCAN+rVV10 puts Cu's and Ag's filled d levels too high, so such a compound's gap is typically 0.6 to 1.1 eV too narrow, and can close."], "caution": "Some of these results are doubtful; see the notes after them.", "values": {"host_band_gap_eV": 1.52, "stable_charges": [1, 0], "transition_levels": [{"charges": "+1/0", "above_valence_band_eV": 1.23, "below_conduction_band_eV": 0.29, "kind": "probably a shallow donor"}], "formation_energy_with_fermi_level_at_valence_band_top_eV": {"+1": -0.06, "0": 1.18}, "formation_energy_with_fermi_level_in_mid_gap_eV": 0.71, "growth_for_these_energies": {"favours_the_defect": "most", "chemical_potentials_from_elements_at_0_K_eV": {"Cu": 0.0}, "in_equilibrium_with": ["elemental Cu"]}, "opposite_growth": {"chemical_potentials_from_elements_at_0_K_eV": {"Cu": -0.23}, "in_equilibrium_with": ["solid NbTe₄ from the Materials Project"], "adds_to_formation_energy_eV": 0.23}, "unpaired_electrons": {"+1": 0, "0": 1}}, "structure": {"cell": {"a": 5.906}, "sites": [["Cu", "3c", 0, 0.5, 0.5], ["Nb", "1b", 0.5, 0.5, 0.5], ["Te", "4e", 0.2408, 0.2408, 0.2408]], "relaxed_in": "r²SCAN+rVV10", "starting_structure": "a calculated one from the Materials Project"}, "ground_state": {"method": "r²SCAN+rVV10", "program": "our DFT code", "energy_above_hull_meV_per_atom": 0, "magnetic_order": "none"}, "notes_on_the_results": {"notes": ["Aligned by the mean electrostatic potential, HSE06's valence-band top lies 0.34 eV below r²SCAN+rVV10's, and its conduction-band bottom 0.11 eV above r²SCAN+rVV10's, whose gap is 1.07 eV with the supercell's settings. These values leave out spin–orbit coupling, which narrows the ground state's gap by 0.08 eV. Unless it is said below, a deep level stays put while those edges move, so its depth changes by that edge's shift.", "At a charge of 0 the electron has a wide orbital made of the band's own states, so that electron's energy is counted from the conduction-band bottom, and moves with it from r²SCAN to HSE06.", "At a charge of +1, it has 3 Cu at 2.60 to 2.64 Å, 3 Te at 2.71 to 2.76 Å and 1 Nb at 2.91 Å. At a charge of 0, with one unpaired electron and 60% of the atoms' spin on four Nb, it has 3 Cu at 2.61 to 2.64 Å, 3 Te at 2.72 Å and 1 Nb at 2.89 Å.", "The following capture's numbers are only for information, and aren't settled, since a carrier has a wide orbital, which so small a cell confines. At a charge of 0 the defect can capture a hole from the valence-band top, which frees 1.23 eV. The atoms then move, by 1.1 amu^½ Å in mass-weighted distance, and give 0.02 eV to phonons, so the emission peaks at 1.21 eV. They relax too little within the cell for the phonons' energy to be told from noise, but by a classical estimate the band is 0.08 eV wide at half its height at 300 K. As it came, that energy is 22 meV, for a Huang–Rhys factor of 1.1, which is only for information. The two states' parabolas cross 14.9 eV up, which is the classical barrier to capture without light. Any error in HSE06's gap passes into these energies.", "With the Fermi level at the valence-band top, the formation energy is 2.73 eV at a charge of −1. By these runs that charge is never stable, and in a larger cell the defect may not keep it.", "With the Fermi level less than 0.06 eV above the valence-band top its energy is below zero, so it would form until it had pushed the Fermi level back.", "The level (+1/0) is probably shallow, since nearly all of its depth is the correction for the cell's size. Each charge's spin was chosen at a k-point that splits degenerate levels, and in PBEsol unless another came close there, so a higher one may be the true one. Only its likeliest places were calculated, so a lower one may have been missed. Only the nearest neighbours are listed, so longer bonds may be left out."]}, "run_times": {"this_property": ["Our DFT code, r²SCAN single point, 2 runs (8 atoms): 13 s (256 k-points) and 15 s (54 k-points) on 4 vCPUs.", "Our DFT code, r²SCAN single point with band energies, 3 runs (8 atoms): from 7 s (54 k-points, bands at 19 k-points) to 11 s (5×5×5 k-mesh, bands at 4 k-points) on 4 vCPUs (Intel Xeon), summing to 26 s.", "Our DFT code, HSE06 single point with band energies (8 atoms, 5×5×5 k-mesh, bands at 5 k-points): 77 s on 16 vCPUs (AMD EPYC).", "Our DFT code, r²SCAN DFPT Γ-point phonons, permittivity and Born charges with their ground state (8 atoms, 5×5×5 k-mesh, further k-points of its own for the field's response): 90 s on 16 vCPUs (AMD EPYC).", "pydefect, finite-size charge corrections, 12 runs: 2 to 3 s each on 4 vCPUs, summing to 27 s.", "Its runs, timed or not, include those on the perfect crystal, and any on an element, but not those behind its hull of competing phases."]}}